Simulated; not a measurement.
{"formula": "Mg3CdTe4", "space_group": "P-43m", "property": "a dopant's or impurity's charge states, levels and formation energy", "of": {"defect": "Zn on Mg's site"}, "series": ["Guests on Mg's site in Mg3CdTe4 (P-43m)", "Zn on Mg's site in different crystals"], "results": {"r²SCAN+rVV10": {"method": {"name": "r²SCAN+rVV10 supercell at one k-point, searched from several starting structures in PBEsol, corrected for its size, and set against HSE06's band edges, with the energies of the states that are stable or nearly so from a larger supercell of 96 atoms", "program": "VASP 6.6.1 for the supercells and the alignment of the band edges, and our DFT code for the host's permittivities, gap in HSE06 and competing phases, with our own scripts for the search, the relaxations and the size correction", "known_error": "As it's run here, against 16 measured levels of s and p elements on a site (12 in Si or Ge), this method was 0.09 eV off on average, or 7% of the gap (34% at worst), where guessing mid-gap is 31% off. That passed our mark. It gave no value for 2 more. The tests of the method as it's run here weren't blind: the calculation, and our rules for which values count, were refined after results on those cases had been seen, though nothing was fitted to them. Formation energies were checked only for 8 interstitial 3d metals in Si, and were 0.43 eV (16%) from measured ones on average, and mostly too low.", "formation_energies": "They are VASP's, all lowered by 0.01 eV, which is our DFT code's difference from it on single points at a charge of 0, each with its own elements. That is because VASP's PAW files here are lighter."}, "values": {"host_band_gap_in_HSE06_eV": 2.75, "stable_charges": [0], "transition_levels": [], "formation_energy_with_fermi_level_at_valence_band_top_eV": {"+2": 0.51, "0": 0.1, "-1": 3.73}, "formation_energy_with_fermi_level_in_mid_gap_eV": 0.1, "growth_for_these_energies": {"favours_the_defect": "most", "chemical_potentials_from_elements_at_0_K_eV": {"Zn": -0.04, "Mg": -1.02}, "in_equilibrium_with": ["solid ZnTe from the Materials Project", "solid MgTe from the Materials Project"]}}, "bader_charges": {"method": "Bader's partition of r²SCAN+rVV10's density in our DFT code, on VASP's structures and spins, in units of e. They are usually much smaller than formal charges.", "by_the_cell's_charge": {"0": {"guest": 0.63, "atom_that_it_replaces": 1.6, "nearest_neighbours": [{"element": "Te", "count": 4, "mean_charge": -1.11, "in_the_perfect_crystal": -1.36}]}}}, "second_code": {"method": "Our DFT code repeated the stable states in r²SCAN+rVV10 as single points on VASP's structures and spins, with its own PAW files and its own energies of the elements. It then searched each for a lower electronic state, with the spin free and the atoms held. The structures, the band edges, any change in a larger supercell and any hydrogen-like estimate are taken from the first calculation, so those aren't checked.", "formation_energy_from_the_elements_in_mid_gap": {"VASP_eV": 1.1, "dft_eV": 1.08, "difference_as_percent": -1.4}, "search_by_charge": {"0": "It found no state more than 0.05 eV lower."}}}, "HSE06": {"method": {"name": "HSE06 supercell at one k-point, with the atoms relaxed from where r²SCAN+rVV10 left them after a search in PBEsol, and corrected for its size, with r²SCAN+rVV10's changes of energy in a larger supercell of 96 atoms", "program": "Our DFT code, after the semilocal runs in VASP 6.6.1, with our own scripts for the search, the relaxations and the size correction", "known_error": "As it's run here, against 18 measured levels of s and p elements on a site (13 in Si or Ge), this method was 0.08 eV off on average, or 9% of the gap (36% at worst), and mostly too high, where guessing mid-gap is 32% off. That passed our mark. The tests of the method as it's run here weren't blind: the calculation, and our rules for which values count, were refined after results on those cases had been seen, though nothing was fitted to them."}, "values": {"host_band_gap_eV": 2.75, "stable_charges": [0], "transition_levels": []}}, "DD-RSH-CAM": {"method": {"name": "DD-RSH-CAM supercell at one k-point, with the atoms relaxed from where r²SCAN+rVV10 left them after a search in PBEsol, and corrected for its size, with r²SCAN+rVV10's changes of energy in a larger supercell of 96 atoms", "program": "Our DFT code, after the semilocal runs in VASP 6.6.1, with our own scripts for the search, the relaxations and the size correction", "known_error": "As it's run here, against 16 measured levels of s and p elements on a site (13 in Si or Ge), this method was 0.10 eV off on average, or 10% of the gap (42% at worst), and mostly too high, where guessing mid-gap is 31% off. That passed our mark. It gave no value for 2 more. The tests of the method as it's run here weren't blind: the calculation, and our rules for which values count, were refined after results on those cases had been seen, though nothing was fitted to them."}, "values": {"host_band_gap_eV": 3.36, "stable_charges": [2, 0], "further_charges_may_be_stable": true, "transition_levels": [{"charges": "+2/0", "above_valence_band_eV": 0.12, "below_conduction_band_eV": 3.23}]}}}, "agreement": "The functionals r²SCAN+rVV10, HSE06 and DD-RSH-CAM disagree on whether this defect can turn positive (a donor level): in r²SCAN+rVV10 and HSE06 it is stable at a charge of 0; in DD-RSH-CAM at +2 and 0. A level counts here however deep it is, and needn't dope the crystal. Further charges may be stable in DD-RSH-CAM. No level has a value in two of them. These results aren't independent: the hybrids start from r²SCAN+rVV10's structures and spins, or from each other's, and try no other charge, and r²SCAN+rVV10 takes HSE06's band edges.", "formation_energy_from_the_elements_in_mid_gap": {"about": "The guest comes from its element at 0 K, and any atom that it replaces returns to its own, so no compound limits their chemical potentials. The Fermi level is in the middle of HSE06's gap, and each method has its own lowest charge there. The elements have r²SCAN's structures and magnetic orders in each method, but for weak moments and moves worth under 0.05 eV, and any change that r²SCAN found in a larger supercell is added in each. Unless it's noted otherwise, the r²SCAN and rev-vdW-DF2 values are VASP's, shifted by our DFT code's difference from it on single points in r²SCAN. The HSE06 value comes from the same code and supercells as its levels, with no dispersion forces. The rev-vdW-DF2 value comes from single points in VASP on r²SCAN's structures and spins, at each charge within 0.5 eV of the lowest in r²SCAN. HSE06's and rev-vdW-DF2's formation energies haven't been checked against measurements.", "r²SCAN+rVV10": {"program": "VASP, shifted towards our DFT code", "charge": 0, "energy_eV": 1.08}, "HSE06": {"program": "our DFT code", "charge": 0, "energy_eV": 0.88, "by_charge_with_fermi_level_at_valence_band_top_eV": {"0": 0.88}}, "rev-vdW-DF2": {"program": "VASP, shifted towards our DFT code", "charge": 0, "energy_eV": 0.95}, "agreement": {"on_the_sign": "they agree", "spread_eV": 0.2, "spread_as_percent_of_the_mean_size": 21}}, "explaining_quantities": {"about": "These are for the first supercell, and the charges that came out stable, except those whose energy is only an estimate. Each functional relaxes from the last one's structure, and stops once it's predicted to gain under 8 meV more (16 in r²SCAN, after its first step), so distances may be a few hundredths of an Å off its own minimum, or still the last one's. One k-point can split bonds that should be equal, by as much as 6% for a soft centre in a narrow gap, and so a splitting of that size doesn't show a real distortion. A guest's move off its site may be false too. Orbitals are Kohn–Sham ones at the supercell's one k-point, which misses the band edges, and count from that functional's own valence-band top with no correction for the cell's charge, so they aren't transition levels. The nearest atoms needn't all be bonded.", "host_band_edges_on_r²SCAN+rVV10's_structure_with_the_mean_potentials_aligned": {"r²SCAN+rVV10": {"valence_band_top_eV": 0.0, "conduction_band_bottom_eV": 2.4}, "HSE06": {"valence_band_top_eV": -0.29, "conduction_band_bottom_eV": 2.46}}, "host_static_permittivity_in_r²SCAN_principal_values": [7.9, 7.9, 7.9], "r²SCAN+rVV10": {"moments_and_shares": "within VASP's atomic spheres", "nearest_atoms_of_the_replaced_atom_Å": {"Te": [2.79, 2.78, 2.79, 2.79]}, "by_charge": {"0": {"no_atom_moved_in_this_functional": true, "nearest_atoms_Å": {"Te": [2.65, 2.65, 2.65, 2.66]}, "guest_off_its_site_Å": 0.0, "largest_move_of_a_host_atom_Å": 0.13, "the_cell's_moment_μB": 0, "highest_filled_orbital": {"eV": -0.24, "percent_on_the_guest": 1}, "lowest_empty_orbital": {"eV": 3.14, "percent_on_the_guest": 1}}}}, "HSE06": {"moments_and_shares": "Hirshfeld's and Voronoi's, in our DFT code", "nearest_atoms_of_the_replaced_atom_Å": {"Te": [2.79, 2.78, 2.79, 2.79]}, "by_charge": {"0": {"nearest_atoms_Å": {"Te": [2.68, 2.68, 2.68, 2.68]}, "guest_off_its_site_Å": 0.0, "largest_move_of_a_host_atom_Å": 0.11, "the_cell's_moment_μB": 0, "highest_filled_orbital": {"eV": -0.26, "percent_on_the_guest": 1}, "lowest_empty_orbital": {"eV": 3.6, "percent_on_the_guest": 2}}}}, "DD-RSH-CAM": {"moments_and_shares": "Hirshfeld's and Voronoi's, in our DFT code", "nearest_atoms_of_the_replaced_atom_Å": {"Te": [2.78, 2.78, 2.78, 2.78]}, "by_charge": {"+2": {"nearest_atoms_Å": {"Te": [2.58, 2.59, 2.79, 2.81]}, "guest_off_its_site_Å": 0.57, "largest_move_of_a_host_atom_Å": 0.9, "the_cell's_moment_μB": 0, "highest_filled_orbital": {"eV": -0.37, "percent_on_the_guest": 1}, "lowest_empty_orbital": {"eV": 2.46, "percent_on_the_guest": 1}}, "0": {"nearest_atoms_Å": {"Te": [2.7, 2.7, 2.7, 2.7]}, "guest_off_its_site_Å": 0.0, "largest_move_of_a_host_atom_Å": 0.08, "the_cell's_moment_μB": 0, "highest_filled_orbital": {"eV": -0.27, "percent_on_the_guest": 1}, "lowest_empty_orbital": {"eV": 4.24, "percent_on_the_guest": 2}}}}}, "structure": {"host": {"relaxed_in": "r²SCAN+rVV10", "relaxed_by": "our DFT code", "cell": {"a": 6.458}, "sites": [["Mg", "3c", 0, 0.5, 0.5], ["Cd", "1a", 0, 0, 0], ["Te", "4e", 0.2529, 0.2529, 0.2529]], "starting_structure": "an ordered model of a disordered alloy, made by putting other elements into a structure from the Materials Project or the Crystallography Open Database and relaxing it with the learned potential PET-OMat"}, "defect_in_r²SCAN+rVV10": {"supercell_vectors_Å": [[6.458, -6.458, 6.458], [6.458, -6.458, -6.458], [6.458, 12.917, 0.0]], "the_16_nearest_atoms_from_the_guest_by_charge_Å": {"0": [["Te", 1.56, -1.51, -1.51], ["Te", -1.57, 1.53, -1.5], ["Te", -1.57, -1.51, 1.52], ["Te", 1.56, 1.51, 1.52], ["Cd", -0.01, -3.19, -3.18], ["Cd", -0.01, 3.19, 3.2], ["Cd", 0.0, -3.2, 3.19], ["Cd", 0.0, 3.19, -3.19], ["Mg", -3.21, 0.0, -3.18], ["Mg", 3.2, 0.0, -3.2], ["Mg", -3.21, -3.2, 0.0], ["Mg", 3.21, 3.2, 0.0], ["Mg", 3.2, -3.21, 0.01], ["Mg", -3.21, 0.01, 3.2], ["Mg", 3.2, -0.01, 3.22], ["Mg", -3.21, 3.21, 0.02]]}}}, "notes": {"on all the methods": ["Charges from +2 to −2 were calculated, in a supercell of 48 atoms whose images lie 11.2 Å apart. There, at one mean-value k-point, away from Γ, VASP relaxed 39 defect structures with PBEsol, and then, with r²SCAN+rVV10, the best at each charge that the defect held. A relaxation stops, often at its first step in the second functional, once it is predicted to gain under 4 meV more in the first or 8 meV in the second (16 after its first step), and that gain is counted. One that runs out of steps may have up to 50 meV left. The size correction (after Kumagai and Oba) uses a static permittivity of 7.9. Of the structures in PBEsol, 16 began from random distortions, at charges of +2 and 0, and eleven of these came to no usable end. Where PBEsol left other forms near the best there, the lowest few were relaxed in r²SCAN+rVV10 too. Last, two in PBEsol began from the best structure of a nearby charge. That stage found no clearly lower state that is counted.", "An electron that might trap itself beside it wasn't sought.", "Only the nearest neighbours are listed, so longer bonds may be left out.", "Every value leaves out spin–orbit coupling, which in r²SCAN+rVV10 narrows the host's gap by 0.26 eV (11%).", "The host was relaxed with its symmetry kept. On a coarser k-mesh that both codes took, VASP's gap with the supercell's PAW files differs from our DFT code's in HSE06 by −0.081 eV (−3.0%), and in DD-RSH-CAM by −0.085 eV (−2.5%). The conduction-band bottom is set by our DFT code's gap, so depths below it from VASP's cells would change by as much against VASP's own.", "DD-RSH-CAM's share of exact exchange comes from the electronic permittivity in r²SCAN, and wasn't made self-consistent. Fitted to the screening in the random-phase approximation on r²SCAN's bands, its inverse range is 1.11 Å⁻¹.", "The search can still miss a lower structure. In 91 settled defects of a random sample, twelve further random starting structures at each charge that they held lowered the least energy at some Fermi level by over 0.1 eV in 11, in r²SCAN's first supercell. The median of those falls was 0.4 eV (17% of the gap), and the largest 1.9 eV. Counting unstable charges too, 27 of 424 states fell by over 0.1 eV. This record's values include no such further random structures.", "To scale any error here, 0.1 eV is 3.6% of this crystal's gap in HSE06. The tests and other runs of ours that the methods' notes cite mostly used earlier builds of the programs."], "on r²SCAN+rVV10": ["Aligned by the mean electrostatic potential, HSE06's valence-band top lies 0.29 eV below r²SCAN+rVV10's, and its conduction-band bottom 0.06 eV above r²SCAN+rVV10's, whose gap is 2.40 eV with the supercell's settings. Unless it is said below, a deep level stays put while those edges move, so its depth changes by that edge's shift.", "With r²SCAN+rVV10, VASP also relaxed the states that are stable or nearly so in a larger supercell, of 96 atoms whose images lie 15.8 Å apart, and corrected them likewise. That changed their energies by 0.00 eV at 0. The results include those changes, while the structures are the first cell's. Any other charge takes the change of the nearest one that was repeated. Counting from the valence-band top, the first cell alone gave no level in the gap.", "The defect is neutral at every Fermi level, with no level in the gap. No positive state was found to be stable in the gap (though the crossing (+2/0) lies only 0.21 eV inside the valence band).", "At a charge of 0, it has 4 Te at 2.65 Å, where Mg had 4 Te at 2.79 Å.", "At a charge of +2 it or the atoms near it can rearrange, but the best such structure that was found misses being stable by 0.41 eV where it comes nearest: it has 4 Te at 2.55 to 2.78 Å, where Mg had 4 Te at 2.79 Å, and lies 0.6 Å off the site, and 2 Te atoms have moved 0.8 to 0.9 Å off their sites, and two Te have formed a bond of 2.86 Å.", "These energies put the crystal 1 meV per atom above its competing phases of other formulas, which is within the functional's error, so it is taken as level with them, which narrows the chemical potentials' range or fixes them.", "With the Fermi level at the valence-band top, the formation energy is 6.68 eV at a charge of −2. By these runs that charge is never stable, and in a larger cell the defect may not keep it.", "HSE06 often makes so wide a gap too narrow, by a few tenths of an eV or, in the widest, by over 2 eV, so levels may lie further from one edge or both than is given, and one just inside the true gap may be missed. The edges' error also passes into the formation energies of charged states, and of those with a shallow or localised carrier.", "The chemical potentials rest on energies at 0 K in r²SCAN+rVV10, by our DFT code, of the elements, the host and any competing phases, each relaxed within its symmetry and searched for lower magnetic states in small cells. Those phases were picked from lists of known and predicted crystals by earlier calculations and learned potentials' estimates, so one may have been missed. Unmeasured cells that seem to be only the host with a little of the guest weren't counted.", "The formation energy depends only on the difference between the two chemical potentials, and other pairs may give the same."], "on HSE06": ["Our DFT code then relaxed the perfect cell and four of the defect's structures in HSE06, on the same lattice but without dispersion forces. The perfect cell's atoms hardly moved. The valence-band top and the gap of 2.75 eV are HSE06's by our DFT code for the crystal's own cell, whose atoms were relaxed likewise, but on a k-mesh and with its symmetry kept. That hardly changed the gap.", "At each structure's end our DFT code searched for a lower electronic state, with the net spin free. The atoms were held in that search, so it can miss a state that is lower only once they have moved. For the states that count it found none more than 0.03 eV lower.", "With r²SCAN+rVV10, VASP also relaxed the states that are stable or nearly so in a larger supercell, of 96 atoms whose images lie 15.8 Å apart, and corrected them likewise. That changed their energies by 0.00 eV at 0. HSE06 wasn't run in that cell, and its energies at those charges are given the same changes. Any other charge takes the change of the nearest one that was repeated.", "The defect is neutral at every Fermi level, with no level found in the gap. No positive state was found to be stable in the gap (though the crossing (+2/0) lies only 0.13 eV inside the valence band). No negative state was found to be stable in the gap.", "Counting from the valence-band top, the study from r²SCAN+rVV10's energies, in the same gap, has no level in the gap.", "At a charge of 0, it has 4 Te at 2.68 Å, where Mg had 4 Te at 2.79 Å.", "At a charge of +2 it can rearrange, but the best such structure that was found misses being stable by 0.26 eV where it comes nearest: it has 4 Te at 2.56 to 2.79 Å, where Mg had 4 Te at 2.79 Å, and lies 0.6 Å off the site, and 2 Te atoms have moved 0.9 Å off their sites, and two Te have formed a bond of 2.80 Å.", "The defect's own relaxation in HSE06 gained 0.02 eV at +2, 0.01 eV at 0, 0.01 eV at −1 and 0.02 eV at −2.", "HSE06 often makes so wide a gap too narrow, by a few tenths of an eV or, in the widest, by over 2 eV, so levels may lie further from one edge or both than is given, and one just inside the true gap may be missed."], "on DD-RSH-CAM": ["Our DFT code then relaxed the perfect cell and four of the defect's structures in DD-RSH-CAM, on the same lattice but without dispersion forces. The perfect cell's atoms moved by up to 0.01 Å, which gained 0.00 eV, and the defect's structures were given the same moves beforehand. The valence-band top and the gap of 3.36 eV are DD-RSH-CAM's by our DFT code for the crystal's own cell, whose atoms were relaxed likewise, but on a k-mesh and with its symmetry kept. That narrowed the gap by 0.01 eV. DD-RSH-CAM's share of exact exchange falls from 100% at short range to 18% at long range, which is the inverse of the crystal's electronic permittivity, and is half way between at 0.4 Å.", "At each structure's end our DFT code searched for a lower electronic state, with the net spin free. The atoms were held in that search, so it can miss a state that is lower only once they have moved. For the states that count it found none more than 0.03 eV lower.", "With r²SCAN+rVV10, VASP also relaxed the states that are stable or nearly so in a larger supercell, of 96 atoms whose images lie 15.8 Å apart, and corrected them likewise. That changed their energies by 0.00 eV at 0. DD-RSH-CAM wasn't run in that cell, and its energies at those charges are given the same changes. Any other charge takes the change of the nearest one that was repeated.", "As the Fermi level rises through the gap, the defect's charge goes from +2 to 0. (+2/0) lies 0.12 eV above the valence-band top and 3.23 eV below the conduction-band bottom. It takes more than one electron at once, and there the charge +1 lies at most 0.12 eV higher (which is what a free hole adds to the charge of 0), so the size of any negative U isn't known. No negative state was found to be stable in the gap.", "Counting from the valence-band top, the study from r²SCAN+rVV10's energies, in HSE06's gap of 2.8 eV, has no level in the gap.", "At a charge of 0, it has 4 Te at 2.70 Å, where Mg had 4 Te at 2.78 Å. At a charge of +2, it has 4 Te at 2.58 to 2.81 Å, where Mg had 4 Te at 2.78 Å, and lies 0.6 Å off the site, and 2 Te atoms have moved 0.9 Å off their sites, and two Te have formed a bond of 2.79 Å.", "The defect's own relaxation in DD-RSH-CAM gained 0.03 eV at +2, 0.03 eV at 0, 0.03 eV at −1 and 0.04 eV at −2.", "That near the valence-band top, and at so high a charge, (+2/0) may not lie in the gap at all, given the error of the correction for the cell's size.", "This Zn has no valence electron left to give once the defect's charge is 0, so at +2 the further holes are on the host's atoms."]}, "run_times": ["HSE06 single point, with a search for lower states, in our DFT code (48 atoms): 160 s on 8 vCPUs (AMD EPYC).", "HSE06 relaxation, with a search for lower states, in our DFT code, 5 runs (48 atoms): 78 to 1,183 s each on 8 vCPUs (AMD EPYC, Intel Xeon).", "HSE06 band edges of the host in our DFT code (8 atoms): 6 s on 16 vCPUs (AMD EPYC).", "HSE06 relaxation of the host's own cell in our DFT code (8 atoms): 12 s on 8 vCPUs (Intel Xeon).", "HSE06 band edges of the host in our DFT code (8 atoms): 13 s on 8 vCPUs (Intel Xeon).", "DD-RSH-CAM single point, with a search for lower states, in our DFT code (48 atoms): 216 s on 8 vCPUs (AMD EPYC).", "DD-RSH-CAM relaxation, with a search for lower states, in our DFT code, 5 runs (48 atoms): 153 to 1,047 s each on 8 vCPUs (AMD EPYC, Intel Xeon).", "DD-RSH-CAM band edges of the host in our DFT code (8 atoms): 9 s on 16 vCPUs (AMD EPYC).", "DD-RSH-CAM relaxation of the host's own cell in our DFT code (8 atoms): 51 s on 8 vCPUs (Intel Xeon).", "DD-RSH-CAM band edges of the host in our DFT code (8 atoms): 52 s on 8 vCPUs (Intel Xeon).", "HSE06 single point of a reference in our DFT code, 2 runs (2 atoms): 15 to 17 s each on 8 vCPUs (AMD EPYC).", "r²SCAN+rVV10 single point, with a search for lower states, in our DFT code, 2 runs (48 atoms): 66 to 113 s each on 8 vCPUs (Intel Xeon).", "r²SCAN+rVV10 single point of a reference in our DFT code, 2 runs (2 atoms): 4 s each on 8 vCPUs (AMD EPYC)."]}